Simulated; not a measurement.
{"formula": "K2Na3I5", "space_group": "C2/m", "property": "relaxed structure and formation energy", "method": {"name": "r²SCAN+rVV10", "program": "our DFT code"}, "notes": ["A learned potential took the relaxation's first steps, and DFT finished it. No distortion of lower symmetry was looked for, except any that an order of spins or orbitals brings, so the crystal may be unstable against one.", "The values with spin–orbit coupling rest on a further run, with no atom moved. All the others leave it out. In our tests on six compounds, our DFT code and VASP differed by 0.01 eV per atom on average in the coupling's effect on the formation energy.", "The hull is built from a list of measured and predicted phases of these elements, in the same method. Most of those were relaxed by a learned potential and then loosely by DFT, which in a few left the potential's cell as it was.", "A label such as Na1 counts that element's sites, in the structure's order.", "The formation energy is relative to bcc K, bcc Na and solid I₂.", "Our list of phases has no other structure of this formula, so none was compared.", "The gap of a halide in r²SCAN+rVV10 is typically 25 to 35% too narrow, by our tests.", "With spin–orbit coupling a gap in r²SCAN+rVV10 is usually too narrow, so it needn't be nearer the real one than the gap without."], "structure": {"cell": {"a": 16.7, "b": 4.623, "c": 11.97, "beta": 125.36}, "sites": [["K", "4i", 0.1702, 0, 0.7667], ["Na", "2a", 0, 0, 0], ["Na", "4i", 0.387, 0, 0.6275], ["I", "2d", 0, 0.5, 0.5], ["I", "4i", 0.1972, 0, 0.3048], ["I", "4i", 0.4056, 0, 0.0817]], "relaxed_in": "r²SCAN+rVV10", "before_relaxation": {"source": "a calculated one from the Alexandria database", "space_group": "C2/m", "cell": {"a": 16.966, "b": 4.787, "c": 12.102, "beta": 124.91}, "sites": [["K", "4i", 0.1709, 0, 0.7681], ["Na", "2a", 0, 0, 0], ["Na", "4i", 0.3862, 0, 0.6283], ["I", "2d", 0, 0.5, 0.5], ["I", "4i", 0.1961, 0, 0.3053], ["I", "4i", 0.4071, 0, 0.0834]]}}, "values": {"formation_energy_eV_per_atom": -1.528, "energy_above_hull_meV_per_atom": 33, "cohesive_energy_eV_per_atom": 2.78, "band_gap_eV": 4.14, "gap_is_direct": true, "least_direct_gap_eV": 4.14, "density_g_per_cm3": 3.44, "volume_Å3_per_atom": 37.68, "magnetic_order": "none", "formation_energy_with_spin_orbit_eV_per_atom": -1.513, "band_gap_with_spin_orbit_eV": 3.89, "least_direct_gap_with_spin_orbit_eV": 3.89, "dimensions_of_bonding": 3, "is_polar": false, "nearest_neighbours_Å": {"Na–I": 3.04, "K–I": 3.54}, "neighbours": {"K": "7 I at 3.54 to 3.63 Å", "Na1": "6 I (2 at 3.20 and 4 at 3.25 Å) [NaI₆ octahedron]", "Na2": "5 I at 3.04 to 3.29 Å [distorted NaI₅ trigonal bipyramid]", "I1": "2 Na at 3.04 Å (180° apart) and 4 K at 3.62 Å", "I2": "4 Na (2 at 3.05, 1 at 3.20 and 1 at 3.29 Å) and 2 K at 3.63 Å", "I3": "3 Na (1 at 3.19 and 2 at 3.25 Å) and 3 K (1 at 3.54 and 2 at 3.59 Å)"}, "lowest_mixture_of_other_formulas": [{"formula": "NaI", "space_group": "Fm-3m", "share_of_atoms": 0.6, "formation_energy_eV_per_atom": -1.472, "structure_is_from": "the Materials Project"}, {"formula": "KI", "space_group": "Fm-3m", "share_of_atoms": 0.4, "formation_energy_eV_per_atom": -1.693, "structure_is_from": "the Materials Project"}], "energy_above_that_mixture_meV_per_atom": 33}, "notes_on_the_results": {"notes": ["Through its 6 I, Na1 shares edges with 6 Na, and corners with 2 Na (Na–I–Na 175°). Through its 5 I, Na2 shares edges with 4 Na, and corners with 4 Na (Na–I–Na 99 to 180°). That count leaves out K.", "The relaxed crystal is itself among the listed phases, one from Alexandria.", "No moments survive from a start with parallel spins.", "The band gap is direct, at Γ."], "on_the_method": {"known_error": "On compounds with a large volume per atom in our tests, it missed measured formation enthalpies by 0.06 eV per atom and volumes by 1.7% on average. Its competing phases and elements may have used any of our builds. Put on one zero, their energies agreed within 0.13 meV per atom in nine of ten, but about one magnetic run in fifty ended in another state."}}, "run_times": {"relaxation_and_ground_state": ["The learned potential PET-MAD, first guess at the structure, which DFT may not use (10 atoms): 15 s on 4 vCPUs (AMD EPYC).", "Our DFT code, r²SCAN+rVV10 single point, 2 runs (10 atoms): 11 s (24 k-points) and 21 s (30 k-points, spin-polarised) on 4 vCPUs (Intel Xeon).", "Our DFT code, r²SCAN+rVV10 relaxation, 2 runs (10 atoms): 13 s (30 k-points, 5 steps) and 15 s (108 k-points, 2 steps) on 16 vCPUs (Intel Xeon).", "Our DFT code, r²SCAN+rVV10 single point with band energies (10 atoms, 30 k-points, bands at 63 k-points): 12 s on 16 vCPUs (Intel Xeon).", "Our DFT code, r²SCAN+rVV10 single point with band energies (10 atoms, 30 k-points, bands at 5 k-points): 15 s on 4 vCPUs (Intel Xeon).", "Our DFT code, r²SCAN+rVV10+SOC single point with band energies, 2 runs (10 atoms, 24 k-points): 17 s (with a search for the band edges over many further k-points) and 20 s (bands at 10 k-points) on 16 vCPUs (Intel Xeon).", "Together these used 25 vCPU-minutes."]}}